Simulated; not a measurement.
{"formula": "NbV5Sb2", "space_group": "P-4m2", "property": "Mössbauer parameters", "of": {"nucleus": "121Sb"}, "method": {"name": "r²SCAN", "program": "dft", "known_error": "In our tests its isomer shifts missed 16 measured ones by 0.5 mm/s on average, and its quadrupole couplings missed 83 measured ones of various elements, three of them Sb's, by 10% in the median."}, "notes": ["The parameters are for atoms at rest. Velocities are for the γ ray of 37.13 keV. The coupling is eQVzz, for the ground level's tabulated quadrupole moment Q of −543 mb (Stone, IAEA, INDC(NDS)-0833, 2021).", "The isomer shift is against InSb, from the density at the nucleus by a straight line that is fitted to the measured shifts of 16 sites. In our tests that line put InSb itself at +0.47 mm/s, and not at zero. How well it ranks similar crystals hasn't been tested.", "Spin–orbit coupling is left out, which can move the gradients at and beside Sb. In our tests it moved some heavy elements' by next to nothing, and Bi's in Bi₂Se₃ by over half."], "structure": {"cell": {"a": 4.969, "c": 5.001}, "sites": [["Nb", "1a", 0, 0, 0], ["V", "1d", 0, 0, 0.5], ["V", "4k", 0.2501, 0.5, 0.2405], ["Sb", "2g", 0, 0.5, 0.7342]], "relaxed_in": "r²SCAN", "starting_structure": "a calculated one from the Open Quantum Materials Database"}, "values": {"sites": {"Sb": {"isomer_shift_mm_per_s": 3.49, "quadrupole_coupling_mm_per_s": 1.46, "Vzz_1e21_V_per_m2": -3.32, "asymmetry": 0.15, "Vzz_axis": "at right angles to c"}}}, "ground_state": {"method": "r²SCAN", "program": "dft", "energy_above_hull_meV_per_atom": 35, "magnetic_order": "none"}, "notes_on_the_results": {"notes": ["By Löwdin's projections, Sb's valence shell holds 1.42 s and 3.74 p electrons, of which the p orbital along the axis of Vzz holds 1.24 electrons, and the two across it 1.25 each on average. These counts move charge from anions to cations, so they compare only between sites with like neighbours, and to about 0.03 electron. In our tests an imbalance of under 0.2 electron followed the gradient poorly. In a few test crystals an s electron was worth about −19 mm/s of shift, and a p electron +1."]}, "run_times": {"this_property": ["r²SCAN single point with electric field gradients (8 atoms, 3,136 k-points): 24 s on 16 vCPUs (AMD EPYC).", "r²SCAN single point with electric field gradients (8 atoms, 1,458 k-points): 46 s on 4 vCPUs (AMD EPYC).", "r²SCAN single point (8 atoms, 686 k-points): 29 s on 4 vCPUs (AMD EPYC).", "Together these used 11 vCPU-minutes."]}}